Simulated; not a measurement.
{"formula": "TiVPt2", "space_group": "P4/mmm", "property": "orbital make-up of the electronic states", "method": {"name": "r²SCAN, with Löwdin's projections of the states", "program": "our DFT code", "known_error": "In our tests on 61 crystals, our DFT code and VASP agreed within 0.05 eV on a centre and 1 point on a share nine times in ten, but another choice of orbitals often changes a share by 10 to 60% of itself, and typically moves a centre by 0.1 eV, or by 0.3 for an early metal's d and 0.7 for a metal's p."}, "notes": ["Our DFT code projects the states on free atoms' orbitals, made orthogonal by Löwdin's method, and our own script averages over energy, so counts and shares are approximate.", "A shell's centre is the mean energy of the middle 80% of its filled states, over all its element's atoms, and its marks are the means around their 10% and 90% points. Its count includes its share of the bonds, so a formally empty shell has one too.", "Energies are from the Fermi level, and states are counted down to −12 eV, or −17 for Ti 3d and V 3d. A shell may have gaps between its marks, so its centre is a mean and needn't be a level. Weight in a distant band can pull a mark far out, and the centre too.", "Densities of states are of both spins, and are converged to about 5%, except beside narrow peaks and in dips. Those at the Fermi level are averaged over about 0.1 eV, so beside a steep edge they take in its tail.", "The rest of the states lies in shells that aren't named, such as most elements' outer s, or in no orbital, as between the atoms. Most metals' empty p shells aren't projected on, so their neighbours' counts and shares take in part of that weight.", "These states are calculated without spin–orbit coupling, which would split Pt 5d.", "The remaining notes are on the crystal's structure and ground state.", "r²SCAN can give a metal moments that are too large, or that the real one lacks, and can choose the wrong order."], "structure": {"cell": {"a": 2.757, "c": 7.763}, "sites": [["Ti", "1a", 0, 0, 0], ["V", "1b", 0, 0, 0.5], ["Pt", "2h", 0.5, 0.5, 0.2553]], "relaxed_in": "r²SCAN", "starting_structure": "a calculated one from the Alexandria database"}, "values": {"filled_shells": {"Ti 3d": {"electrons_per_atom": 2.9, "centre_eV": -2.19, "lower_mark_eV": -5.5, "upper_mark_eV": -0.3}, "V 3d": {"electrons_per_atom": 3.9, "centre_eV": -1.86, "lower_mark_eV": -5.3, "upper_mark_eV": -0.3}, "Pt 5d": {"electrons_per_atom": 8.9, "centre_eV": -4.29, "lower_mark_eV": -6.0, "upper_mark_eV": -2.2}}, "states_at_the_fermi_level_per_eV_per_atom": 0.61, "mean_states_per_eV_per_atom_in_ranges_from_the_fermi_level": {"−1.5 to 0 eV": 0.88, "−0.3 to 0 eV": 0.66, "0 to 0.3 eV": 0.67, "0 to 1.5 eV": 1.0}, "shares_at_the_fermi_level_percent": {"V 3d": 46, "Ti 3d": 30, "Pt 5d": 15, "the rest": 9}, "states_at_the_fermi_level_per_eV_per_atom_of_its_element": {"Ti 3d": 0.73, "V 3d": 1.11, "Pt 5d": 0.19}}, "ground_state": {"method": "r²SCAN", "program": "our DFT code", "energy_above_hull_meV_per_atom": 46, "magnetic_order": "ferrimagnetic"}, "notes_on_the_results": {"notes": ["Within 1.5 eV of the Fermi level the density of states, per eV and atom and averaged over about 0.1 eV, is highest (1.54) at +1.35 eV. Within 1.5 eV of the Fermi level it is lowest (0.61) at the Fermi level."]}, "run_times": {"this_property": ["Our DFT code, r²SCAN single point with density of states (8 atoms, 405 k-points, 2,601-point k-mesh for the density of states, spin-polarised): 2.1 min on 4 vCPUs (Intel Xeon)."]}}